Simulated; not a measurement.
{"formula": "Pb2Mn(BO3)2", "space_group": "C2/m", "property": "magnetic ground state among collinear orders", "method": {"name": "r²SCAN+U (U = 1.7 eV on Mn)", "program": "dft", "known_error": "On oxides and halides with a U in our tests, it told rightly whether a magnet has a net moment or is an antiferromagnet in 158 of 184, missed measured ordered moments by 0.3 μB on average, and gave an order to 10 of 11 that really have none. Its competing phases and elements may have used any of our builds. Put on one zero, their energies agreed within 0.13 meV per atom in nine of ten, but about one magnetic run in fifty ended in another state."}, "notes": ["The moments are spins alone, and a site's is that within a sphere whose radius is about 0.4 of its atom's shortest bond.", "The values with spin–orbit coupling rest on a further run, with no atom moved and the spins started along c. All the others leave it out.", "In our tests on oxides of divalent Mn or Ni, the gap in r²SCAN with a U was mostly too narrow, by up to 1.8 eV.", "With spin–orbit coupling a gap in r²SCAN+U is usually too narrow, so it needn't be nearer the real one than the gap without."], "caution": "Some of these results are doubtful; see the notes after them.", "structure": {"cell": {"a": 9.237, "b": 5.272, "c": 6.306, "beta": 118.15}, "sites": [["Pb", "4i", 0.2083, 0, 0.6879], ["Mn", "2a", 0, 0, 0], ["B", "4i", 0.444, 0, 0.2333], ["O", "4i", 0.2778, 0, 0.1529], ["O", "8j", 0.0303, 0.2749, 0.2697]], "relaxed_in": "r²SCAN+U (U = 1.7 eV on Mn)", "starting_structure": "a calculated one from the Alexandria database"}, "values": {"magnetic_order": "antiferromagnetic", "kind_of_order_is_decided_in_this_method": true, "net_moment_μB_per_formula_unit": 0.0, "site_moments_μB": {"Mn": [4.25, -4.25]}, "with_spin_orbit": {"sizes_of_spin_moments_μB": {"Mn": 4.25}}, "without_it_on_the_same_k_points": {"sizes_of_spin_moments_μB": {"Mn": 4.25}}, "list_of_orders": [{"order": "the ground state's order (spins opposed in all of the Mn–Mn pairs at 5.27 Å, half at 5.32 Å and all at 6.31 Å)", "energy_meV_per_magnetic_atom": -6.4}, {"order": "spins opposed in all of the Mn–Mn pairs at 5.27 Å, half at 5.32 Å and none at 6.31 Å", "energy_meV_per_magnetic_atom": -5.9}, {"order": "spins opposed in none of the Mn–Mn pairs at 5.27 Å, all at 5.32 Å and all at 6.31 Å", "energy_meV_per_magnetic_atom": -2.2}, {"order": "spins opposed in none of the Mn–Mn pairs at 5.27 Å, all at 5.32 Å and none at 6.31 Å", "energy_meV_per_magnetic_atom": -1.7}, {"order": "parallel spins", "energy_meV_per_magnetic_atom": 0}]}, "ground_state": {"method": "r²SCAN+U", "program": "dft", "energy_above_hull_meV_per_atom": 24}, "notes_on_the_results": {"notes": ["By their coarse meshes of k-points, the list's energies can be several meV off.", "Spins are opposed in all of the Mn–Mn pairs at 5.27 Å and in half at 5.32 Å. The spins form alternating (1 1 −1) layers, 4.0 Å apart.", "This is the lowest state found from six collinear starts. The list's distances and energies, per Mn, are from rougher runs with fewer k-points, on the structure relaxed from parallel spins. With the two compared states relaxed and with the full k-points, this state lies 6.5 meV per Mn below parallel spins. The list leaves out further states, from −0.7 up."]}}